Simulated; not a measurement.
{"formula": "C17H13F4NO", "space_group": "P-1", "property": "Bader charges", "method": {"name": "r²SCAN+rVV10, with Bader's analysis of the density", "program": "our DFT code", "known_error": "In our tests on over 100 crystals, our DFT code's and VASP's mean charges of an element differed by 0.01 e in the median, and by about 0.3 e at most, in perchlorates, where our DFT code's match a calculation with all the electrons."}, "notes": ["Sites are numbered by element in the order of the structure's list, and are given only where an element's atoms differ by 0.05 e or more.", "A Bader charge is not an oxidation state: in a salt it's usually smaller, and in an alloy it also counts how the atoms share the space.", "Our own script averages the atoms' charges, and gives any maximum of the density on a bond between two like atoms of a non-metal or metalloid to those atoms.", "The remaining notes are on the crystal's structure and ground state.", "In a crystal of molecules, the gap in r²SCAN+rVV10 was typically 35 to 45% narrower than by G₀W₀ in our tests."], "values": {"mean_charges_e": {"C": 0.26, "H": 0.07, "O": -1.14, "N": -1.34, "F": -0.68}, "charges_of_unlike_sites_e": {"C1": -0.03, "C2": 0.01, "C3": 0.45, "C4": -0.01, "C5": 0.02, "C6": 0.02, "C7": 0.0, "C8": 0.48, "C9": 1.33, "C10": -0.04, "C11": -0.03, "C12": 0.44, "C13": -0.01, "C14": -0.03, "C15": -0.03, "C16": 1.79, "C17": 0.0, "H1": 0.04, "H2": 0.06, "H3": 0.03, "H4": 0.08, "H5": 0.09, "H6": 0.08, "H7": 0.08, "H8": 0.06, "H9": 0.04, "H10": 0.04, "H11": 0.05, "H12": 0.07, "H13": 0.12}, "mean_basin_volumes_Å3": {"C": 9.2, "H": 6.2, "O": 12.6, "N": 14.3, "F": 15.3}}, "structure": {"cell": {"a": 6.909, "b": 9.869, "c": 10.273, "alpha": 74.52, "beta": 87.88, "gamma": 78.48}, "sites": [["C", "2i", 0.0322, 0.0348, 0.307], ["C", "2i", 0.1374, 0.5271, 0.814], ["C", "2i", 0.1457, 0.5264, 0.6795], ["C", "2i", 0.1594, 0.3966, 0.9108], ["C", "2i", 0.1761, 0.4016, 0.6379], ["C", "2i", 0.1886, 0.2681, 0.8731], ["C", "2i", 0.1973, 0.2722, 0.736], ["C", "2i", 0.2147, 0.0234, 0.2202], ["C", "2i", 0.2104, 0.1299, 0.9755], ["C", "2i", 0.2587, 0.8827, 0.182], ["C", "2i", 0.2862, 0.7527, 0.2803], ["C", "2i", 0.2774, 0.8838, 0.0456], ["C", "2i", 0.3287, 0.6237, 0.2446], ["C", "2i", 0.3184, 0.7538, 0.0103], ["C", "2i", 0.3432, 0.6245, 0.1092], ["C", "2i", 0.3871, 0.1653, 0.3447], ["C", "2i", 0.4018, 0.0393, 0.2864], ["H", "2i", -0.0032, 0.139, 0.329], ["H", "2i", 0.0918, 0.9788, 0.7476], ["H", "2i", 0.0559, 0.9517, 0.4025], ["H", "2i", 0.1132, 0.6277, 0.8415], ["H", "2i", 0.1551, 0.3938, 0.0167], ["H", "2i", 0.1807, 0.4063, 0.5314], ["H", "2i", 0.2189, 0.1729, 0.7067], ["H", "2i", 0.2752, 0.7509, 0.3862], ["H", "2i", 0.3511, 0.523, 0.3224], ["H", "2i", 0.3313, 0.7568, 0.904], ["H", "2i", 0.3761, 0.5241, 0.081], ["H", "2i", 0.4488, 0.9437, 0.3694], ["H", "2i", 0.5202, 0.0428, 0.2125], ["O", "2i", 0.1686, 0.1448, 0.1005], ["N", "2i", 0.2605, 0.0107, 0.9431], ["F", "2i", 0.1223, 0.6533, 0.5845], ["F", "2i", 0.2825, 0.1519, 0.4602], ["F", "2i", 0.3036, 0.292, 0.2607], ["F", "2i", 0.4307, 0.8208, 0.6225]], "relaxed_in": "r²SCAN+rVV10", "starting_structure": "a measured one from the Crystallography Open Database"}, "ground_state": {"method": "r²SCAN+rVV10", "program": "our DFT code", "energy_above_hull_meV_per_atom": 253, "magnetic_order": "none"}, "notes_on_the_results": {"notes": ["The remaining notes are on the crystal's structure and ground state.", "Its volume ends 9% smaller than in the measured structure from which it began. The calculation leaves out thermal and zero-point expansion."]}, "run_times": {"this_property": ["Our DFT code, r²SCAN+rVV10 single point with Bader charges (72 atoms, 72 k-points): 72 s on 16 vCPUs (Intel Xeon)."]}}